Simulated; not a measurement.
{"material": "amorphous HfSiO₄", "defect": "O vacancy", "method": "These results are calculated by density functional theory, in the hybrid HSE06 unless a key names another functional. The film is modelled by 6 periodic cells, with no surface, which were chosen from 8 for a low energy, a wide gap and few dangling bonds. First the learned potential PET-MAD-S 1.6 quenched them from the melt at about 70 K/ps, with springs to keep hot anions from pairing. r²SCAN then aged each by keeping whichever of over 100 local disturbances lowered it, and r²SCAN+rVV10 relaxed it to zero stress. Plain r²SCAN then relaxed its atoms once more. Each site is a random O atom of a cell. The film only relaxes about the defect, and isn't melted or annealed with it. The search can move the defect by a bond or more, and to another place at each charge. Our plane-wave PAW DFT code relaxed each charge at fixed volume and spin, first in r²SCAN (500 eV) from distorted starts and from the neighbouring charges' structures, and then in HSE06 (450 eV) from the best of those, at Γ. Spin–orbit coupling and zero-point motion are left out. Charged cells have Kumagai and Oba's correction, and vertical levels that of Gake et al., both in our own code, with the film's dielectric constants from perturbation theory in r²SCAN, at Γ in one to three of its cells.", "known_error": "In our tests, mostly on vacancies, H and main-group guests in oxides and nitrides, a site's thermodynamic level in HSE06 moved by 0.05 eV in VASP at the same structures (root mean square), by 0.2 in a cell four times as large, and by 0.2 with 60% more starts, which moved a mean of six sites by 0.1. Most hardly moved, and a few by 1 eV or more. Those starts moved HSE06's vertical levels by 0.4 eV, and formation energies in both HSE06 and r²SCAN by 0.2, apart from two sites in Si₃N₄. Where we compared them, HSE06's gaps of such cells lay from about 1.5 eV under measured ones (SiO₂ and AlN) to about 1 over (Nb₂O₅), so whether a level near an edge is in a real film's gap isn't settled.", "check_against_measurements": "In HSE06, eleven vertical levels in amorphous oxides were 0.9 eV from measured absorption, photoemission and detrapping energies (root mean square), which misses our bar of 0.6, though an absorption also has the attraction that these leave out. The error in a change was 1.2 eV, against 2.1 for predicting none. HSE06's thermodynamic levels in two silicate glasses failed against redox potentials in melts: under 80% of pairs were in order, and changes were worse than predicting none. A melt compensates each charge and these cells don't, and the errors follow the defect's charge, by about 1 eV for each unit.", "definitions": "A level is the Fermi level at which two relaxed charges are equal in energy, whatever barrier lies between them. A vertical level keeps the atoms of its first charge, and has no attraction between electron and hole. Each method's edges are its own highest filled and lowest empty levels of the same cell with nothing added. They can be tail states, and they and the film's own traps can lie on the miscoordinated atoms that a fast quench leaves. U is the level at which a charge gains an electron less that at which it loses one. It is given only at sites where every carrier is on or beside the defect, so its mean needn't be the difference of the mean levels. A carrier counts as spread if under about half of it lies in a sphere of 15 atoms' volume. So small a cell can't hold a shallow, hydrogen-like state. A state with no unpaired electron is spin-restricted. Each method has its own state of each charge, which is the lowest that it found, except that one with a spread carrier has to be 0.7 eV lower to count, and one with a carrier trapped elsewhere 0.5 eV. Charges that weren't tried can be lower, as the film itself can trap further carriers. A bond is any contact within 0.45 Å of the covalent radii's sum that no third atom bridges at over 80°. Formation energies have the Fermi level at the method's own valence edge, and exchange atoms with O₂ molecules. They leave out what the glass itself gained, where undoing the defect shows a gain. That as first relaxed is of the vacancy where it was made, with no search. An atom's spin or share is that in its Voronoi cell.", "charges_tried": ["+2", "+1", "0", "−1", "−2"], "site": "9 of 12", "place_angstrom": [10.62, 7.07, 11.47], "bonds_of_the_O_that_was_there_in_r2scan": "Si at 1.61, Hf at 2.01, Hf at 2.49 Å", "the_host_cells_atoms_by_number_of_bonds_in_r2scan": {"Hf": {"5": 3, "6": 9, "7": 6}, "O": {"2": 35, "3": 35, "4": 2}, "Si": {"4": 18}}, "structure_before_relaxing_made_from_the_r2scan_host": {"lattice_angstrom": [[11.518, -0.113, 0.34], [-0.113, 11.461, 0.199], [0.34, 0.199, 11.289]], "positions_angstrom": {"Hf1": [7.66, 9.2, 2.18], "Hf2": [6.88, 6.23, 3.73], "Hf3": [9.66, 10.24, 7.6], "Hf4": [7.88, 3.55, 4.8], "Hf5": [10.28, 5.76, 9.98], "Hf6": [1.87, 8.16, 2.47], "Hf7": [10.61, 1.58, 5.61], "Hf8": [9.3, 8.92, 10.45], "Hf9": [7.27, 6.75, 11.38], "Hf10": [7.3, 0.22, 5.04], "Hf11": [2.53, 3.62, 5.85], "Hf12": [1.2, 1.51, 1.29], "Hf13": [2.42, 6.29, 8.42], "Hf14": [11.29, 7.45, 7.28], "Hf15": [5.84, 5.38, 6.86], "Hf16": [1.48, 0.86, 7.5], "Hf17": [9.59, 0.59, 2.69], "Hf18": [4.98, 1.98, 6.75], "O19": [6.54, 9.59, 6.0], "O20": [5.34, 0.03, 6.17], "O21": [5.98, 5.49, 8.83], "O22": [7.21, 1.67, 10.68], "O23": [5.86, 9.75, 2.57], "O24": [10.53, 7.1, 2.91], "O25": [0.44, 6.56, 8.76], "O26": [6.72, 6.99, 5.91], "O27": [11.37, 9.42, 6.47], "O28": [9.76, 3.47, 5.84], "O29": [6.53, 2.09, 5.36], "O30": [7.47, 4.14, 2.76], "O31": [2.27, 10.68, 8.38], "O32": [4.5, 3.94, 6.6], "O33": [4.78, 9.69, 8.24], "O34": [9.92, 5.5, 7.9], "O35": [4.1, 11.14, 3.84], "O36": [10.92, 6.75, 5.5], "O37": [9.6, 9.0, 1.24], "O38": [0.94, 3.48, 1.36], "O39": [8.79, 10.44, 9.35], "O40": [4.07, 6.64, 6.83], "O41": [8.59, 7.06, 9.86], "O42": [3.47, 5.2, 9.66], "O43": [3.64, 10.18, 10.57], "O44": [4.86, 0.98, 9.79], "O45": [3.94, 9.11, 5.83], "O46": [4.98, 6.28, 3.23], "O47": [0.95, 9.36, 3.75], "O48": [2.9, 8.11, 9.14], "O49": [2.88, 7.24, 4.4], "O50": [5.47, 6.03, 11.29], "O51": [6.28, 4.71, 4.91], "O52": [9.72, 2.86, 8.24], "O53": [4.51, 0.02, 1.01], "O54": [0.67, 8.42, 0.95], "O55": [7.76, 8.18, 4.07], "O56": [0.88, 2.35, 5.79], "O57": [3.36, 9.27, 2.07], "O58": [7.47, 6.99, 1.95], "O59": [11.11, 0.34, 1.5], "O60": [1.78, 7.71, 6.72], "O61": [3.01, 4.6, 4.2], "O62": [3.63, 1.87, 4.95], "O63": [3.06, 2.02, 7.4], "O64": [8.87, 5.54, 4.36], "O65": [5.37, 3.51, 10.48], "O66": [1.83, 4.95, 7.04], "O67": [8.08, 4.77, 0.2], "O68": [8.18, 10.69, 3.71], "O69": [2.5, 6.3, 2.16], "O70": [0.56, 1.94, 8.87], "O71": [9.82, 1.42, 10.4], "O72": [8.67, 0.18, 6.36], "O73": [10.49, 8.63, 8.75], "O74": [10.81, 3.91, 10.33], "O75": [2.63, 1.03, 11.13], "O76": [8.84, 8.62, 6.59], "O77": [10.95, 2.26, 3.45], "O78": [10.83, 11.32, 4.65], "O79": [7.52, 8.84, 11.43], "O80": [8.19, 11.25, 1.25], "O81": [11.07, 0.33, 7.19], "O82": [8.67, 1.66, 4.22], "O83": [1.79, 11.28, 5.4], "O84": [9.98, 4.26, 1.9], "O85": [8.54, 2.22, 1.32], "O86": [6.26, 2.34, 8.23], "O87": [11.47, 4.84, 3.86], "O88": [7.74, 4.32, 6.9], "O89": [2.12, 1.01, 2.9], "Si90": [3.19, 7.68, 5.93], "Si91": [7.57, 8.34, 5.68], "Si92": [10.4, 6.05, 4.17], "Si93": [11.27, 3.71, 2.73], "Si94": [9.3, 4.13, 7.3], "Si95": [10.69, 7.78, 1.45], "Si96": [8.47, 3.89, 1.51], "Si97": [5.95, 2.17, 9.79], "Si98": [3.33, 9.64, 9.08], "Si99": [4.42, 10.41, 2.42], "Si100": [5.05, 9.92, 6.68], "Si101": [5.02, 5.05, 10.07], "Si102": [3.41, 5.94, 3.43], "Si103": [0.46, 10.37, 4.87], "Si104": [4.0, 0.22, 10.91], "Si105": [8.57, 1.3, 11.39], "Si106": [2.99, 0.63, 4.18], "Si107": [10.66, 2.5, 9.55]}}, "gap_in_hse06_ev": 6.04, "gap_in_r2scan_ev": 4.88, "levels": [{"charges": "+2/+1", "above_valence_edge_in_hse06_ev": 3.82, "below_conduction_edge_in_hse06_ev": 2.21, "above_valence_edge_in_r2scan_ev": 2.87}, {"charges": "+1/0", "above_valence_edge_in_hse06_ev": 2.54, "below_conduction_edge_in_hse06_ev": 3.49, "above_valence_edge_in_r2scan_ev": 1.82}, {"charges": "0/−1", "above_valence_edge_in_hse06_ev": 5.27, "below_conduction_edge_in_hse06_ev": 0.76, "above_valence_edge_in_r2scan_ev": 4.43}, {"charges": "−1/−2", "above_valence_edge_in_hse06_ev": 5.62, "below_conduction_edge_in_hse06_ev": 0.41, "above_valence_edge_in_r2scan_ev": 4.8}, {"charges": "+2/0", "above_valence_edge_in_hse06_ev": 3.18, "below_conduction_edge_in_hse06_ev": 2.85, "above_valence_edge_in_r2scan_ev": 2.35}], "vertical_levels": [{"from_charge": "+2", "to_charge": "+1", "above_valence_edge_in_hse06_ev": 5.47, "below_conduction_edge_in_hse06_ev": 0.57}, {"from_charge": "+1", "to_charge": "+2", "above_valence_edge_in_hse06_ev": 0.31, "below_conduction_edge_in_hse06_ev": 5.73}, {"from_charge": "+1", "to_charge": "0", "above_valence_edge_in_hse06_ev": 4.37, "below_conduction_edge_in_hse06_ev": 1.67}, {"from_charge": "0", "to_charge": "+1", "above_valence_edge_in_hse06_ev": 0.82, "below_conduction_edge_in_hse06_ev": 5.21}, {"from_charge": "0", "to_charge": "−1", "above_valence_edge_in_hse06_ev": 6.27, "below_conduction_edge_in_hse06_ev": -0.23, "notes_on_hse06": ["Here it lies within the conduction band."]}, {"from_charge": "−1", "to_charge": "0", "above_valence_edge_in_hse06_ev": 4.14, "below_conduction_edge_in_hse06_ev": 1.9}, {"from_charge": "−2", "to_charge": "−1", "above_valence_edge_in_hse06_ev": 4.51, "below_conduction_edge_in_hse06_ev": 1.53}], "u_by_charge_in_hse06_ev": {"+1": -1.28, "0": 2.73, "−1": 0.35}, "neutral_formation_energy_as_first_relaxed_in_hse06_ev": 5.59, "neutral_formation_energy_as_first_relaxed_in_r2scan_ev": 5.77, "states_in_hse06": [{"charge": "+2", "unpaired_electrons": 0, "lowest_of_the_charges_tried_at_fermi_levels": "below 3.18 eV", "formation_energy_in_hse06_ev": -0.78, "formation_energy_in_r2scan_ev": 1.07, "correction_included_in_hse06_ev": 0.63, "unpaired_electrons_tried_in_either_method": [0], "starts": {"HSE06": 1, "r²SCAN": 8}, "largest_force_ev_per_angstrom": 0.02, "relaxed_positions_of_atoms_that_moved_over_0.15_angstrom": {"Hf5": [10.39, 5.54, 9.96], "Hf6": [2.1, 7.93, 2.32], "Hf8": [9.59, 9.27, 10.58], "Hf9": [7.53, 6.89, 11.41], "Hf12": [1.22, 1.65, 1.2], "Hf14": [11.41, 7.67, 7.35], "O21": [6.11, 5.56, 8.77], "O23": [5.79, 9.63, 2.44], "O24": [10.27, 7.23, 3.4], "O27": [11.33, 9.33, 6.13], "O28": [9.72, 3.37, 5.97], "O31": [2.3, 10.65, 8.21], "O34": [9.62, 5.2, 8.23], "O35": [4.21, 11.23, 3.71], "O36": [10.85, 6.49, 5.91], "O37": [9.77, 9.11, 1.57], "O41": [9.34, 7.26, 10.39], "O42": [3.63, 5.36, 9.66], "O45": [4.04, 9.04, 5.72], "O46": [5.04, 6.39, 3.44], "O47": [0.41, 9.3, 3.18], "O50": [5.74, 6.17, 11.21], "O52": [9.65, 2.61, 8.32], "O54": [0.52, 7.87, 1.14], "O57": [3.21, 9.42, 2.05], "O62": [3.5, 1.71, 5.04], "O64": [8.84, 5.44, 4.54], "O67": [8.23, 4.83, 0.18], "O69": [2.85, 6.17, 2.05], "O70": [0.5, 1.71, 8.94], "O71": [9.78, 1.26, 10.47], "O73": [10.72, 8.97, 8.81], "O74": [10.9, 3.7, 10.38], "O78": [10.73, 11.33, 4.49], "O79": [7.8, 8.95, 11.46], "O81": [11.15, 0.2, 7.06], "O83": [1.77, 10.97, 4.87], "O88": [7.65, 4.15, 6.9], "O89": [2.23, 1.17, 2.75], "Si92": [10.36, 6.0, 4.48], "Si94": [9.15, 3.88, 7.43], "Si95": [10.89, 8.34, 2.44], "Si101": [5.19, 5.17, 10.05], "Si102": [3.54, 5.86, 3.48], "Si103": [0.32, 10.31, 4.53], "Si106": [3.0, 0.59, 4.02], "Si107": [10.63, 2.31, 9.6]}}, {"charge": "+1", "unpaired_electrons": 1, "carriers": "on or beside the defect", "formation_energy_in_hse06_ev": 3.04, "formation_energy_in_r2scan_ev": 3.94, "correction_included_in_hse06_ev": 0.13, "atoms_with_most_spin": [{"atom": "Si95", "spin": 0.56, "from_where_the_vacancy_was_made_angstrom": 1.5, "bonds": "O at 1.59, O at 1.62, O at 1.64 Å"}], "unpaired_electrons_tried_in_either_method": [1], "starts": {"HSE06": 1, "r²SCAN": 17}, "largest_force_ev_per_angstrom": 0.041, "relaxed_positions_of_atoms_that_moved_over_0.15_angstrom": {"Hf8": [9.25, 9.16, 10.41], "Hf14": [11.32, 7.61, 7.33], "O24": [10.47, 7.12, 3.08], "O34": [9.75, 5.3, 8.11], "O36": [10.86, 6.65, 5.69], "O37": [9.61, 8.8, 1.16], "O39": [8.59, 10.5, 9.2], "O41": [8.92, 7.16, 10.11], "O52": [9.67, 2.69, 8.27], "O54": [0.61, 8.1, 0.89], "O73": [10.52, 8.86, 8.79], "Si94": [9.2, 3.97, 7.38], "Si95": [10.63, 7.56, 1.53]}}, {"charge": "0", "unpaired_electrons": 0, "carriers": "on or beside the defect", "lowest_of_the_charges_tried_at_fermi_levels": "above 3.18 eV and below 5.27 eV", "formation_energy_in_hse06_ev": 5.59, "formation_energy_in_r2scan_ev": 5.77, "shortest_new_or_shortened_unbridged_contacts_between_the_films_cations": ["Hf5–Si95 at 3.02 Å"], "unpaired_electrons_tried_in_either_method": [0, 2], "starts": {"HSE06": 1, "r²SCAN": 18}, "largest_force_ev_per_angstrom": 0.011, "relaxed_positions_of_atoms_that_moved_over_0.15_angstrom": {"Hf5": [10.4, 5.79, 10.15], "Hf6": [1.72, 8.13, 2.35], "O25": [0.47, 6.63, 8.89], "O37": [9.58, 8.75, 1.1], "O41": [8.76, 7.05, 10.0], "O54": [0.6, 8.18, 0.76], "Si95": [10.63, 7.41, 1.2]}}, {"charge": "−1", "unpaired_electrons": 1, "carriers": "on or beside the defect", "lowest_of_the_charges_tried_at_fermi_levels": "above 5.27 eV and below 5.62 eV", "formation_energy_in_hse06_ev": 10.86, "formation_energy_in_r2scan_ev": 10.19, "correction_included_in_hse06_ev": 0.24, "shortest_new_or_shortened_unbridged_contacts_between_the_films_cations": ["Hf5–Si95 at 2.80 Å"], "atoms_with_most_spin": [{"atom": "Hf5", "spin": 0.28, "from_where_the_vacancy_was_made_angstrom": 1.7, "bonds": "O at 1.97, O at 2.00, O at 2.05, O at 2.38, Si at 2.80 Å"}, {"atom": "Hf8", "spin": 0.24, "from_where_the_vacancy_was_made_angstrom": 2.5, "bonds": "O at 1.97, O at 2.05, O at 2.09, O at 2.12, O at 2.13 Å"}, {"atom": "Si95", "spin": 0.18, "from_where_the_vacancy_was_made_angstrom": 1.1, "bonds": "O at 1.64, O at 1.72, O at 1.74, Hf at 2.80 Å"}], "unpaired_electrons_tried_in_either_method": [1], "starts": {"HSE06": 1, "r²SCAN": 17}, "largest_force_ev_per_angstrom": 0.042, "relaxed_positions_of_atoms_that_moved_over_0.15_angstrom": {"Hf5": [10.48, 5.99, 10.17], "Hf6": [1.65, 8.11, 2.31], "O23": [5.78, 9.61, 2.48], "O24": [10.72, 7.01, 2.81], "O25": [0.57, 6.66, 8.82], "O34": [10.09, 5.6, 7.85], "O37": [9.55, 8.73, 1.19], "O39": [8.96, 10.52, 9.35], "O41": [8.7, 6.97, 10.0], "O47": [0.83, 9.36, 3.63], "O52": [9.7, 3.02, 8.39], "O54": [0.6, 8.22, 0.69], "O57": [3.18, 9.26, 2.07], "O67": [7.94, 4.67, 0.33], "O71": [9.87, 1.58, 10.51], "O73": [10.4, 8.53, 8.65], "O74": [10.92, 4.05, 10.43], "O84": [9.9, 4.12, 1.99], "O85": [8.42, 2.12, 1.43], "O88": [7.83, 4.44, 6.94], "Si95": [10.64, 7.4, 1.12], "Si96": [8.38, 3.8, 1.6], "Si107": [10.69, 2.67, 9.65]}}, {"charge": "−2", "unpaired_electrons": 0, "carriers": "on or beside the defect", "lowest_of_the_charges_tried_at_fermi_levels": "above 5.62 eV", "formation_energy_in_hse06_ev": 16.48, "formation_energy_in_r2scan_ev": 15.0, "correction_included_in_hse06_ev": 0.66, "O_atoms_that_moved_over_1.2_angstrom_and_may_have_moved_the_defect": 1, "shortest_new_or_shortened_unbridged_contacts_between_the_films_cations": ["Hf8–Si95 at 2.76 Å"], "other_minima": [{"uncorrected_energy_over_this_in_hse06_ev": -0.32, "unpaired_electrons": 0, "carriers": "some trapped elsewhere in the film"}], "unpaired_electrons_tried_in_either_method": [0], "starts": {"HSE06": 2, "r²SCAN": 17}, "largest_force_ev_per_angstrom": 0.035, "relaxed_positions_of_atoms_that_moved_over_0.15_angstrom": {"Hf6": [1.57, 8.19, 2.27], "Hf14": [11.35, 7.29, 7.26], "Hf17": [9.64, -0.04, 2.81], "O19": [6.52, 9.6, 6.15], "O22": [7.16, 1.31, 10.5], "O23": [5.66, 9.5, 2.29], "O24": [10.62, 7.09, 2.74], "O27": [11.49, 9.34, 6.53], "O34": [10.05, 5.55, 7.79], "O37": [9.68, 9.45, 2.65], "O39": [9.1, 10.46, 9.36], "O41": [8.55, 6.9, 9.82], "O44": [4.7, 0.99, 9.78], "O47": [0.94, 9.21, 3.8], "O52": [9.71, 3.0, 8.38], "O54": [0.34, 8.78, 0.87], "O55": [7.52, 8.2, 4.05], "O56": [0.92, 2.35, 5.94], "O57": [3.08, 9.34, 2.05], "O59": [10.95, 0.59, 1.53], "O65": [5.49, 3.4, 10.48], "O67": [8.24, 4.84, 0.3], "O68": [7.66, 10.75, 3.69], "O71": [9.77, 1.53, 10.5], "O73": [10.4, 8.39, 8.62], "O74": [10.88, 3.98, 10.49], "O76": [8.84, 8.71, 6.42], "O77": [11.38, 2.28, 3.73], "O78": [10.88, 11.17, 4.68], "O82": [8.87, 1.55, 4.18], "O84": [9.87, 3.82, 2.15], "O85": [8.03, 2.27, 1.19], "Si93": [11.32, 3.66, 2.86], "Si95": [10.3, 8.26, 1.51], "Si97": [5.93, 2.02, 9.75], "Si99": [4.3, 10.32, 2.34], "Si107": [10.64, 2.6, 9.69]}}]}